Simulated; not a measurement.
{"series": "Ti (in place of Ru) paired with another guest in Ru", "what_changes": "the other guest", "about": "These values are gathered from the members' own records, and the series may have further members that aren't given here. A pair of members is compared in the methods that have both. The methods disagree on it if two put it in opposite orders, each by more than any stated margin, and it's otherwise too close to tell if one is within that margin. Signs are counted likewise. A percentage is null where the mean size is within the margin. Agreement between methods doesn't show that they're right.", "quantities": [{"quantity": "the greatest binding energy among the forms calculated, positive where the two attract, in eV", "methods_and_checks": ["Plane-wave PAW DFT in VASP 6.6.1, at 0 K and with no zero-point energy, in one periodic supercell of the ideal crystal. The learned potential PET-MAD proposed starts, and r²SCAN relaxed them. PBEsol and RPBE are single points on those structures, scaled to each one's own volume, and might themselves prefer others. All three share r²SCAN's corrections for a denser k-mesh and for elastic images. Against five measured pairs of substitutional metals in Cu and Ag, r²SCAN's mean error is 0.03 eV (29%), and it missed our mark on their differences, so close members may be out of order. It binds six measured pairs with interstitial guests in Nb and Ta 8 to 80% too weakly, which met our mark for two interstitials, and missed it for an interstitial with a substitutional guest. Compounds haven't been checked. In three tests in Al and Cu, a larger cell moved r²SCAN's values by 0.001 to 0.08 eV (2 to 60%)."], "members": [{"member": "Al (in place of Ru)", "note": "r²SCAN's are 5.05 Å apart. Its own record lists doubts.", "r²SCAN": 0.043, "PBEsol": 0.047, "RPBE": 0.039}, {"member": "B (between the sites)", "note": "r²SCAN's are 2.12 Å apart.", "r²SCAN": 0.162, "PBEsol": 0.173, "RPBE": 0.133}, {"member": "C (between the sites)", "note": "r²SCAN's are 2.07 Å apart. Its own record lists doubts.", "r²SCAN": 0.497, "PBEsol": 0.488, "RPBE": 0.437}, {"member": "Cl (off-centre in a vacancy of Ru)", "note": "r²SCAN's are 2.30 Å apart. Its own record lists doubts.", "r²SCAN": 0.383, "PBEsol": 0.355, "RPBE": 0.34}, {"member": "F (off-centre in a vacancy of Ru)", "note": "r²SCAN's are 1.98 Å apart. Its own record lists doubts.", "r²SCAN": 0.975, "PBEsol": 0.963, "RPBE": 0.907}, {"member": "H (between the sites)", "note": "r²SCAN's are 1.98 Å apart.", "r²SCAN": 0.171, "PBEsol": 0.167, "RPBE": 0.152}, {"member": "N (between the sites)", "note": "r²SCAN's are 1.98 Å apart. Its own record lists doubts.", "r²SCAN": 0.937, "PBEsol": 0.924, "RPBE": 0.851}, {"member": "O (between the sites)", "note": "r²SCAN's are 1.83 Å apart. Its own record lists doubts.", "r²SCAN": 1.051, "PBEsol": 1.05, "RPBE": 0.984}, {"member": "P (in place of Ru)", "note": "r²SCAN's are 2.78 Å apart. Its own record lists doubts.", "r²SCAN": 0.224, "PBEsol": 0.203, "RPBE": 0.198}, {"member": "S (in place of Ru)", "note": "r²SCAN's are 2.67 Å apart. Its own record lists doubts.", "r²SCAN": 0.343, "PBEsol": 0.328, "RPBE": 0.313}, {"member": "Ti (in place of Ru)", "note": "r²SCAN's are 5.06 Å apart.", "r²SCAN": -0.012, "PBEsol": -0.005, "RPBE": -0.008}], "agreement": {"margin": 0.02, "all methods": {"on_each_member's_sign": {"agree": 10, "disagree": 0, "too_close_to_tell": 1}, "on_each_pair's_order": {"agree": 54, "disagree": 0, "too_close_to_tell": 1}}, "PBEsol against r²SCAN": {"on_each_member's_sign": {"agree": 10, "disagree": 0, "too_close_to_tell": 1}, "on_each_pair's_order": {"agree": 54, "disagree": 0, "too_close_to_tell": 1}, "mean_difference": -0.00736, "mean_absolute_difference_as_percent_of_the_mean_size": 2.6, "mean_absolute_difference_in_changes_between_members_as_percent_of_their_mean_size": 3.3}, "RPBE against r²SCAN": {"on_each_member's_sign": {"agree": 10, "disagree": 0, "too_close_to_tell": 1}, "on_each_pair's_order": {"agree": 54, "disagree": 0, "too_close_to_tell": 1}, "mean_difference": -0.0389, "mean_absolute_difference_as_percent_of_the_mean_size": 9.1, "mean_absolute_difference_in_changes_between_members_as_percent_of_their_mean_size": 7.7}}}, {"quantity": "the binding energy of the closest form calculated (r²SCAN's lowest of any within 0.15 Å of the least distance), positive where the two attract, in eV", "methods_and_checks": ["Plane-wave PAW DFT in VASP 6.6.1, at 0 K and with no zero-point energy, in one periodic supercell of the ideal crystal. The learned potential PET-MAD proposed starts, and r²SCAN relaxed them. PBEsol and RPBE are single points on those structures, scaled to each one's own volume, and might themselves prefer others. All three share r²SCAN's corrections for a denser k-mesh and for elastic images. Against five measured pairs of substitutional metals in Cu and Ag, r²SCAN's mean error is 0.03 eV (29%), and it missed our mark on their differences, so close members may be out of order. It binds six measured pairs with interstitial guests in Nb and Ta 8 to 80% too weakly, which met our mark for two interstitials, and missed it for an interstitial with a substitutional guest. Compounds haven't been checked. In three tests in Al and Cu, a larger cell moved r²SCAN's values by 0.001 to 0.08 eV (2 to 60%)."], "members": [{"member": "Al (in place of Ru)", "note": "r²SCAN's are 2.77 Å apart. Its own record lists doubts.", "r²SCAN": -0.025, "PBEsol": -0.019, "RPBE": -0.033}, {"member": "B (between the sites)", "note": "r²SCAN's are 2.12 Å apart.", "r²SCAN": 0.162, "PBEsol": 0.173, "RPBE": 0.133}, {"member": "C (between the sites)", "note": "r²SCAN's are 2.07 Å apart. Its own record lists doubts.", "r²SCAN": 0.497, "PBEsol": 0.488, "RPBE": 0.437}, {"member": "Cl (off-centre in a vacancy of Ru)", "note": "r²SCAN's are 2.30 Å apart. Its own record lists doubts.", "r²SCAN": 0.383, "PBEsol": 0.355, "RPBE": 0.34}, {"member": "F (off-centre in a vacancy of Ru)", "note": "r²SCAN's are 1.98 Å apart. Its own record lists doubts.", "r²SCAN": 0.975, "PBEsol": 0.963, "RPBE": 0.907}, {"member": "H (between the sites)", "note": "r²SCAN's are 1.98 Å apart.", "r²SCAN": 0.171, "PBEsol": 0.167, "RPBE": 0.152}, {"member": "N (between the sites)", "note": "r²SCAN's are 1.98 Å apart. Its own record lists doubts.", "r²SCAN": 0.937, "PBEsol": 0.924, "RPBE": 0.851}, {"member": "O (between the sites)", "note": "r²SCAN's are 1.83 Å apart. Its own record lists doubts.", "r²SCAN": 1.051, "PBEsol": 1.05, "RPBE": 0.984}, {"member": "P (in place of Ru)", "note": "r²SCAN's are 2.78 Å apart. Its own record lists doubts.", "r²SCAN": 0.224, "PBEsol": 0.203, "RPBE": 0.198}, {"member": "S (in place of Ru)", "note": "r²SCAN's are 2.67 Å apart. Its own record lists doubts.", "r²SCAN": 0.343, "PBEsol": 0.328, "RPBE": 0.313}, {"member": "Ti (in place of Ru)", "note": "r²SCAN's are 2.81 Å apart.", "r²SCAN": -0.263, "PBEsol": -0.255, "RPBE": -0.246}], "agreement": {"margin": 0.02, "all methods": {"on_each_member's_sign": {"agree": 10, "disagree": 0, "too_close_to_tell": 1}, "on_each_pair's_order": {"agree": 54, "disagree": 0, "too_close_to_tell": 1}}, "PBEsol against r²SCAN": {"on_each_member's_sign": {"agree": 10, "disagree": 0, "too_close_to_tell": 1}, "on_each_pair's_order": {"agree": 54, "disagree": 0, "too_close_to_tell": 1}, "mean_difference": -0.00709, "mean_absolute_difference_as_percent_of_the_mean_size": 2.5, "mean_absolute_difference_in_changes_between_members_as_percent_of_their_mean_size": 3.0}, "RPBE against r²SCAN": {"on_each_member's_sign": {"agree": 11, "disagree": 0}, "on_each_pair's_order": {"agree": 54, "disagree": 0, "too_close_to_tell": 1}, "mean_difference": -0.0381, "mean_absolute_difference_as_percent_of_the_mean_size": 9.0, "mean_absolute_difference_in_changes_between_members_as_percent_of_their_mean_size": 7.2}}}]}